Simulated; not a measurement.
{"step": "MoO(NH2)(OH)* → MoO(H2O)(NH)*", "face": "β-Mo₂N(001)", "about": "Part of a network of reactions for the thermal atomic layer deposition of Mo2N on itself. The slab was cut from the crystal at rev-vdW-DF2's lattice (a = 4.244, c = 7.987 Å), and is 10.3 Å thick, with its lowest 67% of atoms held and Mo and N outermost. In rev-vdW-DF2 it had the lowest surface energy of 12 endings with the film's own formula, of 8 low-index faces that aren't polar, each in its smallest cell. In rev-vdW-DF2's tests of this slab with Cl, CO and an adatom, a finer k-mesh than the energies' moved an energy of adsorption by up to 0.03 eV (1.3%), a wider cell (where the site was the same) by 0.01 eV (0.4%), and more held layers by 0.01 eV (0.6%), where the percentages are of those energies' mean size. In rev-vdW-DF2 3.5% of the bulk crystal's phonon modes are imaginary, down to 125i cm⁻¹, so it may distort, though this slab didn't. By that functional's static energies this ending would take up more N wherever the film is stable, so a lone fragment here binds to a face that would probably be partly covered. Vibrations are taken on a rigid slab, so by the reduced mass the stretch of a bond to one of its N, other than H's, can be a quarter or more too low. The film is taken to be this form of the crystal, though it may grow in another, or be amorphous.", "method": "Plane-wave PAW DFT in our DFT code. rev-vdW-DF2 made the structures and vibrations, from starts that learned potentials proposed, and r²SCAN+rVV10, optB88-vdW and RPBE are single points on those structures. optB88-vdW is close kin to rev-vdW-DF2, so their agreement shows little, and RPBE has no dispersion, so it binds large fragments too weakly. A star marks what is adsorbed. Each fragment is alone in its cell on a clean face, where a film that grows is crowded and rough. Energies are electronic, with no zero-point energy unless they say so. The slab is Mo72N36, with its lowest 72 atoms held, in a cell of 1.08 nm² by 27.5 Å, with a dipole correction. Its k-mesh is 2×2 shifted for structures and 3×3 shifted for energies, which are extrapolated from a Gaussian smearing of 0.2 eV. Each energy had a search for lower electronic states. rev-vdW-DF2's also tested for a magnet, and the other methods have spin only where it found one. Wavenumbers are with the slab held still, so by the reduced mass the stretch of a bond to one of its atoms is too low, by up to about half where that atom is much the lighter. Reactants and products are each at their lowest found, and apart, from runs that aren't among those timed here. Atoms count as bonded within 1.22 times the sum of their covalent radii plus 0.1 Å, and hollows of different stacking aren't told apart.", "search": "The learned potential PET-MAD began 18 scans and 40 guesses with the bonds half made, and refined the lowest, which it also tried at 24 other places. Another learned potential climbed from 32 copies of the lowest tops. DFT tried 4 of the lowest paths, and a lower one may exist. Moves between sites and conformers are taken to be faster than the step. One calculator jumped between all these structures, which is the likely cause of any warning on its trajectory's energy.", "known_errors": ["Against 15 barriers of small molecules on Ru, Rh, Ir and NiAl, derived from measurements (three are those of functionals that match molecular beams, one of them RPBE), the mean absolute error was 0.41 eV (46% of the mean size) in rev-vdW-DF2, 0.50 (55%) in r²SCAN+rVV10, 0.35 (39%) in optB88-vdW and 0.16 (18%) in RPBE. On average rev-vdW-DF2 put the 7 from the gas 0.56 eV (77%) too low, the 5 splittings on the surface 0.29 eV (31%) too low and the 3 recombinations 0.28 eV (22%) too high. In rev-vdW-DF2, 29 differences between them of over 0.2 eV (0.87 on average) were 58% off, and 86% had the right sign. So rev-vdW-DF2 missed our pass mark (0.2 eV and 25%, with differences under 50% off and 85% right in sign). RPBE met it. Trends between faces are barely tested. No measured case had a halogen, a precursor or a large ligand, or was on Mo or a silicide.", "In all 26 whole reactions that were checked against tabulated enthalpies (of metal halides, carbonyls and RuO₄), all four methods put the way from the gaseous precursor to the film too far uphill, by a mean 1.6 to 1.9 eV a molecule (47% to 57% of the mean size). Their spread doesn't show this error, and how it's shared among the steps is unknown.", "A random 162 steps were searched again on PET-MAD alone, about three times as hard and from another seed. In rev-vdW-DF2 its top was over 0.1 eV lower (about 14% of a typical barrier) in 24, and that much higher in 11. Only 10 of the lower ones were converged saddles that lead to the products, and those were at most 0.5 eV lower.", "As a test of the program alone, VASP made r²SCAN+rVV10 single points on the same structures for 1099 steps of smaller fragments without spin. Its barriers differed from our DFT code's by a mean 0.004 eV (0.6% of their mean size), and by at most 0.03."], "outcome": "The top is a saddle that was converged on DFT's forces, with a negative curvature along its mode. DFT relaxations from its two sides gave the structures before and after it. Those could stop at 0.05 eV/Å, so either may be a shelf and no true minimum.", "top_above_the_reactants_eV": {"rev-vdW-DF2": 1.32, "r²SCAN+rVV10": 1.4, "optB88-vdW": 1.36, "RPBE": 1.08, "range": "0.32 eV, 25% of their mean size (0.08 eV without RPBE)"}, "reaction_energy_eV": {"rev-vdW-DF2": 0.75, "r²SCAN+rVV10": 0.82, "optB88-vdW": 0.78, "RPBE": 0.53, "range": "0.29 eV, 40% of their mean size (0.07 eV without RPBE)", "signs": "agree"}, "rates": {"about": "By transition-state theory, at kT/h over the highest in free energy of the top and the two sides, with no tunnelling, diffusion or count of equivalent paths. Where two fragments meet, a constant is per site, and is to be multiplied by both coverages. The adsorbate's atoms vibrate harmonically on a rigid slab, with imaginary modes and those under 50 cm⁻¹ raised to that, which understates the entropy of what is loosely bound.", "°C": [200, 300, 400], "forward": {"rev-vdW-DF2_zero_point_change_to_the_top_eV": -0.16, "rev-vdW-DF2_prefactor_over_the_top_at_300_°C_per_s": "3.5e+13", "log10_rate_constant_per_s": {"rev-vdW-DF2": [1.1, 3.3, 4.9], "r²SCAN+rVV10": [0.2, 2.6, 4.3], "optB88-vdW": [0.7, 3.0, 4.6], "RPBE": [3.7, 5.5, 6.7], "range": [3.5, 2.9, 2.4], "range_without_RPBE": [0.9, 0.7, 0.6]}}, "backward": {"rev-vdW-DF2_zero_point_change_to_the_top_eV": -0.12, "rev-vdW-DF2_prefactor_over_the_top_at_300_°C_per_s": "3.1e+12", "log10_rate_constant_per_s": {"rev-vdW-DF2": [7.7, 8.5, 9.1], "r²SCAN+rVV10": [7.6, 8.5, 9.1], "optB88-vdW": [7.6, 8.5, 9.1], "RPBE": [7.9, 8.7, 9.3], "range": [0.3, 0.2, 0.2], "range_without_RPBE": [0.1, 0.0, 0.0]}}}, "in_rev-vdW-DF2": {"apart": {"MoO(NH2)(OH)*": "Mo to 4 Mo; N to 1 Mo; O to 1 Mo (×2)", "MoO(H2O)(NH)*": "Mo to 4 Mo; N to 1 Mo; O to 1 Mo"}, "along_the_path": {"before": {"eV_against_the_top_on_the_structures_mesh": -1.08, "parting_N2–H4_Å": 1.03, "forming_H4–O5_Å": 2.65, "bonded": "Mo to 4 Mo; N to 1 Mo; O to 1 Mo"}, "top": {"eV_against_the_top_on_the_structures_mesh": 0.0, "parting_N2–H4_Å": 1.37, "forming_H4–O5_Å": 1.18, "bonded": "Mo to 4 Mo; N to 1 Mo; O to 1 Mo"}, "after": {"eV_against_the_top_on_the_structures_mesh": -0.57, "parting_N2–H4_Å": 3.14, "forming_H4–O5_Å": 0.97, "bonded": "Mo to 4 Mo; N to 1 Mo; O to 1 Mo"}}, "at_the_top": {"bonds_to_the_slab_Å": {"Mo1–Mo(s)": [2.52, 2.77, 2.79, 2.86], "N2–Mo(s)": [2.08], "O7–Mo(s)": [2.02]}, "own_bonds_Å": {"Mo1–N2": 2.06, "N2–H3": 1.02, "Mo1–H4": 2.15, "Mo1–O5": 2.19, "H4–O5": 1.18, "O5–H6": 0.97, "Mo1–O7": 1.84}, "bader_charge_e": -0.8, "bader_charges_e": {"Mo1": 1.12, "N2": -1.25, "H3": 0.35, "H4": 0.54, "O5": -1.14, "H6": 0.55, "O7": -0.97}, "work_function_eV": {"clean": 4.15, "with_it": 4.43}, "d_band_centre_of_the_bonded_atoms_when_clean_eV": -0.3, "largest_move_of_a_slab_atom_Å": 0.12, "wavenumbers_cm-1": "1176i 56 122 134 165 202 249 270 395 426 496 527 597 623 680 704 781 1399 1607 3382 3694", "structure_Å": "Mo1 0.00 0.00 1.55; N2 1.22 1.64 1.85; H3 0.99 2.54 2.27; H4 1.51 0.77 2.86; O5 1.04 -0.14 3.46; H6 1.65 -0.89 3.55; O7 -1.45 -1.11 1.75; Mo(s) 1.36 1.67 -0.22; Mo(s) -1.63 -1.31 -0.25; Mo(s) -1.54 1.61 -0.24; Mo(s) 1.30 -1.26 -0.21"}}, "run_times": ["a search for a fragment's poses with the learned potential PET-MAD (115 atoms): 1,045 s on 16 vCPUs (AMD EPYC).", "a search for a step's saddles with the learned potential PET-MAD (115 atoms): 1,651 s on 16 vCPUs (Intel Xeon).", "rev-vdW-DF2 search for a saddle and its ends in our DFT code, with the learned potential PET-MAD choosing the steps, 2 runs (115 atoms): 794 to 1,970 s each on 16 vCPUs (AMD EPYC, Intel Xeon).", "rev-vdW-DF2 relaxation of a slab in our DFT code (108 atoms): 56 s on 16 vCPUs (AMD EPYC).", "rev-vdW-DF2 single point on a slab in our DFT code, with a search for lower electronic states, 3 runs (108 to 115 atoms): 31 to 1,487 s each on 16 vCPUs (AMD EPYC, Intel Xeon).", "r²SCAN+rVV10 single point on a slab in our DFT code, with a search for lower electronic states, 2 runs (108 to 115 atoms): 227 to 324 s each on 16 vCPUs (AMD EPYC, Intel Xeon).", "optB88-vdW single point on a slab in our DFT code, with a search for lower electronic states, 2 runs (108 to 115 atoms): 95 to 115 s each on 16 vCPUs (Intel Xeon).", "RPBE single point on a slab in our DFT code, with a search for lower electronic states, 2 runs (108 to 115 atoms): 66 to 122 s each on 16 vCPUs (AMD EPYC, Intel Xeon).", "searches for saddles and their ends with a learned potential, and not DFT (115 atoms): 22 s on one shared H100.", "rev-vdW-DF2 force constants of an adsorbate by finite differences in our DFT code, 2 runs (115 atoms): 445 to 1,094 s each on 16 vCPUs (AMD EPYC, Intel Xeon)."]}